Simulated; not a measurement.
{"formula": "AgVO2(IO3)2", "space_group": "Pccn", "property": "a calculation that gave no result", "of": "relaxed structure and ground state", "method": {"name": "PBE", "program": "VASP 6.6.1", "in_general": "The crystal is relaxed with density functional theory in VASP, a plane-wave PAW code, using PBE, a GGA functional, with spin. DFT starts from a learned potential's guess (PET-MAD or PET-OMat) where that lies near the starting structure, and from the starting structure too where the guess goes far. A few collinear magnetic orders are tried wherever a moment survives, and the relaxation keeps the starting symmetry unless such an order lowers it. All this is at 0 K, for perfectly ordered crystals, without zero-point energy, spin–orbit coupling, a Hubbard U or long-range dispersion forces. VASP gives the energies, forces and stresses, and our own optimiser moves the atoms and the cell, with the stress corrected for the finite cutoff."}, "notes": ["Its times may leave out other runs that it had begun."], "structure": {"relaxed_in": null, "starting_structure": "a measured one from the Crystallography Open Database", "before_relaxation": {"space_group": "Pccn", "cell": {"a": 10.709, "b": 17.599, "c": 14.286}, "sites": [["Ag", "8e", 0.2408, 0.135, 0.2419], ["Ag", "8e", 0.2472, 0.1305, 0.0127], ["V", "8e", 0.2363, 0.605, 0.2347], ["V", "8e", 0.2375, 0.6113, 0.9906], ["I", "8e", 0.0036, 0.5125, 0.3763], ["I", "8e", 0.014, 0.217, 0.6242], ["I", "8e", 0.0176, 0.7065, 0.6231], ["I", "8e", 0.0403, 0.0181, 0.3755], ["O", "8e", 0.0689, 0.1196, 0.6229], ["O", "8e", 0.0716, 0.1034, 0.1226], ["O", "8e", 0.1015, 0.1341, 0.8796], ["O", "8e", 0.1036, 0.1126, 0.3793], ["O", "8e", 0.107, 0.2466, 0.7253], ["O", "8e", 0.1085, 0.6657, 0.7213], ["O", "8e", 0.1101, 0.2498, 0.0274], ["O", "8e", 0.112, 0.5272, 0.2759], ["O", "8e", 0.1161, 0.5231, 0.4722], ["O", "8e", 0.1189, 0.6729, 0.5283], ["O", "8e", 0.1263, 0.6679, 0.024], ["O", "8e", 0.1288, 0.5194, 0.9771], ["O", "8e", 0.1345, 0.5142, 0.778], ["O", "8e", 0.1404, 0.674, 0.2209], ["O", "8e", 0.242, 0.6294, 0.8755], ["O", "8e", 0.2495, 0.5663, 0.1263]]}}, "notes_on_the_results": {"notes": ["It was stopped before it finished."]}, "run_times": {"this_calculation": ["The learned potential PET-OMat, first guess at the structure, which DFT may not use (192 atoms): 44 s on 4 vCPUs (AMD EPYC).", "VASP, PBE single point, 2 runs (192 atoms, spin-polarised, light settings): 3.4 h (2 k-points) and 3.7 h (4 k-points) on 32 vCPUs (AMD EPYC).", "The learned potential PET-OMat, finite-difference Hessian to precondition DFT's relaxation, 2 runs (192 atoms): 94 to 99 s each on 4 vCPUs (AMD EPYC).", "VASP, PBE relaxation, unfinished, 2 runs (192 atoms): 5.0 h (4 k-points) and 10 h (2 k-points) on 32 vCPUs (AMD EPYC).", "Together these used 708 vCPU-hours."]}}